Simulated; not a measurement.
{"formula": "Cu2Mg0.75Mn0.25SiSe4", "space_group": "Pmn2_1", "property": "random alloy", "of": {"alloy": "Cu2Mg1-xMnxSiSe4", "x": 0.25}, "method": {"name": "r²SCAN on a special quasirandom cell of 128 atoms, at 0 K and without the entropy of mixing; the gap is HSE06's without spin–orbit coupling, from that cell's highest filled level to its lowest empty one", "program": "The DFT code, and icet 4.0 for the arrangement", "known_error": "We have no test on such alloys, and in our tests on seven alloys with a gap and no moments, whose interaction parameters were between 0 and 0.25 eV, those lay 0.03 eV from measured or fitted values on average, usually above."}, "notes": ["In our tests two codes' mixing energies differed by up to 1.3 meV per atom, which here would be 0.06 eV in the interaction parameter.", "Without a U, r²SCAN's gap in a compound with moments on an open d shell can be several times too narrow, or missing.", "r²SCAN can choose the wrong magnetic order for an end member, or give one to a crystal that really has none.", "The cell holds only 4 Mn atoms, so it is a rough stand-in for a random alloy.", "The distances are means over each shared site's 4 nearest atoms."], "structure": {"cell": {"a": 7.94, "b": 6.775, "c": 6.51}, "sites": [["Cu", "4b", 0.2476, 0.1769, 0], [{"Mg": 0.75, "Mn": 0.25}, "2a", 0, 0.346, 0.4893], ["Si", "2a", 0, 0.6758, 0.9912], ["Se", "2a", 0, 0.3526, 0.8856], ["Se", "2a", 0, 0.6954, 0.3442], ["Se", "4b", 0.2322, 0.8404, 0.8681]], "relaxed_in": "r²SCAN", "starting_structure": "one between the relaxed Cu2MgSiSe4 and Cu2MnSiSe4, both begun in the structure of Cu2MgSiSe4, which is a measured one from the Crystallography Open Database"}, "values": {"band_gap_eV": null, "mixing_energy_meV_per_atom": 0.1, "interaction_parameter_eV_per_shared_site": 0.006, "formation_energy_eV_per_atom": -0.608, "net_spin_moment_μB_per_atom": 0.0, "mean_sizes_of_spin_moments_in_atomic_spheres_μB": {"Mn": 4.28}, "density_g_per_cm3": 4.77, "volume_Å3_per_atom": 21.89, "volume_above_vegards_law_percent": 0.0, "mean_nearest_neighbour_distances_Å": {"Mg–Se": 2.59, "Mn–Se": 2.55}}, "ground_state": {"method": "r²SCAN", "program": "dft", "energy_above_hull_meV_per_atom": 12}, "notes_on_the_results": {"notes": ["Its gap in HSE06 has no value. The magnetic cell is over our size limit for HSE06, of about 1370 valence electrons.", "Among measured and predicted phases the hull is of Cu3SiSe4 (I-42m), Mg2SiSe4 (Pnma), MnSe (F-43m), Cu4Si (P2_13) and Cu, and lies 12 meV per atom below the end members in this structure, from which the mixing energy is taken.", "The cell's spins were started in the antiferromagnetic order that was found for Cu2MnSiSe4. No other start was tried, so a lower state may exist, and a real alloy's spins may be disordered. The mixing energy is taken from each end member's own lowest state, which for Cu2MgSiSe4 has no moments.", "The structure is the supercell's average, in Cu2MgSiSe4's symmetry, and the atoms lie up to 0.03 Å from its sites. A learned potential took the relaxation's first steps, and DFT finished it.", "The formation energy is relative to fcc Cu, hcp Mg, antiferromagnetic δ-Mn (lower in r²SCAN than its usual form), diamond Si and trigonal Se.", "The MnSe on the hull lies 40 meV per atom below its usual form, which is in space group Fm-3m (COD 1541251)."]}, "run_times": {"this_property": ["r²SCAN single point, 2 runs (16 atoms): 31 s (120 k-points) and 72 s (36 k-points, spin-polarised) on 4 vCPUs.", "r²SCAN relaxation (16 atoms, 36 k-points, 5 steps): 42 s on 4 vCPUs (Intel Xeon 6975P-C).", "r²SCAN single point with band energies (16 atoms, 36 k-points, bands at 66 k-points): 22 s on 16 vCPUs (AMD EPYC).", "r²SCAN single point with band energies (16 atoms, 36 k-points, bands at 4 k-points): 26 s on 4 vCPUs (Intel Xeon 6975P-C).", "The learned potential PET-OMat, first guess at the structure, which DFT may not use (16 atoms): 10 s on 4 vCPUs (Intel Xeon).", "r²SCAN single point, 8 runs (spin-polarised): from 21 s (16 atoms, 3×3×3 k-mesh, light settings) to 46 s (32 atoms, 12 k-points, light settings) on 4 vCPUs, summing to 3.8 min.", "r²SCAN single point, 8 runs (spin-polarised): from 18 s (32 atoms, 12 k-points, light settings) to 8.2 min (128 atoms, 18 k-points) on 16 vCPUs (AMD EPYC), summing to 11 min.", "r²SCAN relaxation, 2 runs (spin-polarised): 31 s (16 atoms, 54 k-points, 5 steps) and 5.7 min (128 atoms, 6 k-points, 4 steps) on 16 vCPUs (AMD EPYC).", "r²SCAN single point with band energies, 5 runs (spin-polarised): from 47 s (32 atoms, 54 k-points, bands at 5 k-points) to 30 min (128 atoms, 18 k-points, bands at 39 k-points) on 16 vCPUs (AMD EPYC), summing to 76 min.", "The learned potential PET-OMat, relaxations of the shaken end members, with the choice of their supercell (128 atoms): 31 s on 4 vCPUs (Intel Xeon).", "icet and the learned potential PET-OMat, search for a special quasirandom structure, and its relaxation to start DFT from (128 atoms): 27 s on 4 vCPUs (Intel Xeon).", "Together these used 26 vCPU-hours.", "Its runs, timed or not, include those on its pure end members."]}}